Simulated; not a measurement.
{"formula": "Eu2Pt3CuSi4", "space_group": "P-4m2", "property": "relaxed structure and formation energy", "method": {"name": "r²SCAN", "program": "dft", "known_error": "On alloys and other crystals with few anions or none in our tests, it missed measured formation enthalpies by 0.05 eV per atom and volumes by 1.5% on average. Its competing phases and elements may have used any of our builds. Put on one zero, their energies agreed within 0.13 meV per atom in nine of ten, but about one magnetic run in fifty ended in another state."}, "notes": ["A learned potential took the relaxation's first steps, and DFT finished it. No distortion of lower symmetry was looked for, except any that an order of spins or orbitals brings, so the crystal may be unstable against one.", "The values with spin–orbit coupling rest on a further run, with no atom moved and the spins started along c. All the others leave it out.", "The hull is built from a list of measured and predicted phases of these elements, in the same method. Most of those were relaxed by a learned potential and then loosely by DFT, which in a few left the potential's cell as it was.", "In our tests the cohesive energies of 22 transition metals missed by 0.4 eV per atom on average, and a compound carries its elements' errors in proportion.", "The states at the Fermi level are averaged over about 0.1 eV.", "A label such as Pt1 counts that element's sites, in the structure's order.", "Our list of phases has no other structure of this formula, so none was compared.", "r²SCAN puts Eu's filled 4f levels too high, which narrows the gap of a compound of divalent Eu or closes it, and its volume can be 5% too small. It also binds trivalent Eu too weakly, by about 0.6 eV for each Eu atom beyond its usual error, in our test against measurement.", "r²SCAN can choose the wrong magnetic order in a metal."], "caution": "Some of these results are doubtful; see the notes after them.", "values": {"formation_energy_eV_per_atom": -0.939, "energy_above_hull_meV_per_atom": 0, "cohesive_energy_eV_per_atom": 5.34, "band_gap_eV": 0.0, "states_at_fermi_level_per_eV_per_atom": 0.63, "unenhanced_sommerfeld_coefficient_mJ_per_K2_per_mol_of_atoms": 1.48, "density_g_per_cm3": 10.07, "volume_Å3_per_atom": 17.55, "magnetic_order": "antiferromagnetic", "kind_of_order_is_decided_in_this_method": true, "net_moment_μB_per_formula_unit": 0.0, "formation_energy_with_spin_orbit_eV_per_atom": -0.941, "band_gap_with_spin_orbit_eV": 0.0, "states_at_fermi_level_with_spin_orbit_per_eV_per_atom": 0.8, "dimensions_of_bonding": 3, "is_polar": false, "nearest_neighbours_Å": {"Pt–Si": 2.44, "Cu–Si": 2.46, "Eu–Si": 3.22}, "neighbours": {"Eu": "8 Si (4 at 3.22 and 4 at 3.24 Å), 6 Pt at 3.24 Å and 2 Cu at 3.24 Å [1 more Si at 3.73 Å]", "Pt1": "4 Si at 2.46 Å, 4 Cu at 2.99 Å and 4 Eu at 3.24 Å", "Pt2": "5 Si at 2.44 Å and 4 Eu at 3.24 Å", "Cu": "4 Si at 2.46 Å, 4 Pt at 2.99 Å and 4 Eu at 3.24 Å", "Si1 and Si2": "4 Pt at 2.44 Å, 4 Si at 2.99 Å and 4 Eu at 3.24 Å", "Si3": "3 Pt (1 at 2.44 and 2 at 2.46 Å), 2 Cu at 2.46 Å and 4 Eu at 3.22 Å [1 more Eu at 3.73 Å]"}, "shortest_distances_of_other_pairs_Å": {"Pt–Pt": 3.85}, "lowest_mixture_of_other_formulas": [{"formula": "EuPt2Si2", "space_group": "P4/nmm", "share_of_atoms": 0.75, "formation_energy_eV_per_atom": -1.07, "structure_is_by_analogy": true}, {"formula": "EuCu2Si2", "space_group": "I4/mmm", "share_of_atoms": 0.25, "formation_energy_eV_per_atom": -0.501, "structure_is_from": "the Materials Project"}], "energy_above_that_mixture_meV_per_atom": -12}, "structure": {"cell": {"a": 4.223, "c": 9.845}, "sites": [["Eu", "2g", 0, 0.5, 0.2501], ["Pt", "1a", 0, 0, 0], ["Pt", "2g", 0, 0.5, 0.6234], ["Cu", "1b", 0.5, 0.5, 0], ["Si", "1c", 0.5, 0.5, 0.5], ["Si", "1d", 0, 0, 0.5], ["Si", "2g", 0, 0.5, 0.871]], "relaxed_in": "r²SCAN", "before_relaxation": {"source": "a guess, made by putting other elements into another crystal's structure, and relaxing or resizing it with learned potentials", "space_group": "P-4m2", "cell": {"a": 4.218, "c": 9.85}, "sites": [["Eu", "2g", 0, 0.5, 0.2507], ["Pt", "1a", 0, 0, 0], ["Pt", "2g", 0, 0.5, 0.6234], ["Cu", "1b", 0.5, 0.5, 0], ["Si", "1c", 0.5, 0.5, 0.5], ["Si", "1d", 0, 0, 0.5], ["Si", "2g", 0, 0.5, 0.8711]]}}, "notes_on_the_results": {"notes": ["The formation energy is relative to distorted bcc Eu (antiferromagnetic in r²SCAN), fcc Pt, fcc Cu and diamond Si.", "The relaxed crystal is itself among the listed phases, one built by analogy with a form of Ce₂Pt₃CuSi₄.", "Spin–orbit coupling's change in the states at the Fermi level is so large that it may come from a sharp peak in the density of states, and is then unreliable."]}, "run_times": {"relaxation_and_ground_state": ["The learned potential PET-OMat, first guess at the structure, which DFT may not use (10 atoms): 12 s on 4 vCPUs (AMD EPYC).", "r²SCAN single point, 7 runs (spin-polarised): from 8 s (10 atoms, 64 k-points) to 46 s (10 atoms, 486 k-points) on 4 vCPUs, summing to 2.8 min.", "r²SCAN single point, 6 runs (spin-polarised): from 19 s (10 atoms, 576 k-points) to 59 s (20 atoms, 288 k-points) on 16 vCPUs, summing to 3.4 min.", "r²SCAN relaxation (10 atoms, 256 k-points, spin-polarised, 4 steps): 10 s on 16 vCPUs (AMD EPYC).", "r²SCAN single point with band energies (20 atoms, 288 k-points, bands at 123 k-points, spin-polarised): 2.2 min on 16 vCPUs (Intel Xeon).", "r²SCAN single point with density of states (20 atoms, 75 k-points, 600-point k-mesh for the density of states, spin-polarised): 35 s on 16 vCPUs (AMD EPYC).", "r²SCAN+SOC single point with density of states (20 atoms, 75 k-points, 600-point k-mesh for the density of states): 4.0 min on 16 vCPUs (Intel Xeon).", "Together these used 3.0 vCPU-hours."]}}